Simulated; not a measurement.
{"what": "The passage of one Bi atom through monolayer 1T-PtSe₂ with no defect.", "series": ["Metals through monolayer 1T-PtSe₂ with no defect (the metal changes)", "Bi through openings in monolayer 1T-PtSe₂ (the opening changes)", "Bi through sheets with no defect (the sheet changes)"], "method": "Plane-wave PAW DFT in our DFT code, with a smooth cutoff about 570 eV, Gaussian smearing of 0.01 eV, a dipole correction and a search for lower electronic states at each minimum and top. Structures, and every value that names no other method, are from r²SCAN+rVV10 on Γ alone, at its own lattice constant. The values of HSE06+rVV10, rev-vdW-DF2, RPBE are single points at those structures, and not their own minima or saddles. HSE06's rVV10 has our DFT code's own fitted damping. RPBE has no dispersion. Each value under energies includes the change that r²SCAN+rVV10 gave on a Γ-centred 3×3 k-mesh. The periodic cell is neutral, with one guest, and the sheet free-standing, with no substrate, metal film or field. Energies are static, with no zero-point or thermal terms, and with collinear spin and no spin–orbit coupling.", "search": "The learned potential PET-MAD-S 1.6 proposed the structures: it dropped the atom on up to ten spots of each face (or of one, where they're alike) and put it at 16 random places in the sheet, all within 2.4 Å of the cell's middle, and relaxed 8 ways through, of which 1 had its minima relaxed in DFT. The minima and tops given here were then relaxed in r²SCAN+rVV10, with every atom free and the cell fixed, the tops by a climbing elastic band. The atom was also dropped on any of the usual sites that those lacked in r²SCAN+rVV10 itself. The path is the lowest over all those hops, which may be joined through copies by symmetry. Hops that looked far lower than the highest weren't climbed. No path was tried on which the atom stays behind in place of one of the sheet's, so a lower route may exist.", "lab_check": "The barriers are unchecked, as we found no measured one for a metal's passage through a known opening. Against related measurements, mostly on supported sheets or bulk crystals, r²SCAN+rVV10 missed two of our marks. Taking a top under the free atom's energy plus 0.3 eV as passable, it gave 4 of 5 reported outcomes (3 of them inferred with DFT's help), but not the only one that was blocked, Au at bilayer silica. For K on graphene it gave a binding 46% (0.46 eV) stronger, and a height just over 7% lower, than those on graphite, against marks of 25% and 7%. It met our marks on 6 bond lengths in graphene's holes (1.2% off on average; 4 are EXAFS fits of N-doped carbon powders) and on adatoms' sites and magnetism (5 of 6 right, but not Co's site).", "known_errors": "The search can miss a lower path or minimum. A second one, with other random starts and twice the effort, moved 5 of 58 random cases' barriers by over 0.1 eV: one down by 0.4 eV (53%), and four up by 8 to 14%. Another learned potential led DFT to a barrier over 0.1 eV lower in 2 of 27 (by 4 to 5%), and to such a deeper minimum in 1 of 28 (by 7% of its binding). Cells about twice as large moved 10 barriers by 0.05 eV on average (1.5% of their mean, but 45% of the smallest), and their binding energies by up to 7%, though the cases that depend most on the k-mesh weren't among them. In 4 cases VASP, on the same structures, differed by up to 0.02 eV in the barrier (at most 8%) and up to 0.13 eV in the binding energy (29% of that one).", "definitions": "A minimum counts if the guest has pulled none of the sheet's atoms from its place, or else only where no other was found. A landing is the lowest such one that an atom dropped from that side relaxed into, which can lie within the sheet, or at which the proposed paths stopped at over 1.8 Å from the middle on that side, if the way from there has the same top. A barrier is the path's top over that landing, so it leaves out the energy to get away again afterwards. The binding energy is the free atom's and the empty sheet's, less that of the deepest minimum that counts, which needn't lie on the path. A height is over the sheet's middle plane, as that lies about the atom. The solid metal is rhombohedral Bi.", "doubts": ["Some of these results are doubtful; see the notes after them."], "empty_sheet": {"cell": "Pt16Se32", "unstrained_lattice_constant_A": 3.684, "faces_are_alike": true, "widest_straight_channel_radius_to_the_nuclei_A": 1.22, "cell_moment_muB": {"r²SCAN+rVV10": 0.0, "HSE06+rVV10": 0.0, "rev-vdW-DF2": 0.0, "RPBE": 0.0}, "highest_filled_and_lowest_empty_level_from_the_upper_vacuum_eV": {"r²SCAN+rVV10": [-5.87, -4.3], "HSE06+rVV10": [-6.06, -4.14]}}, "free_atom_moment_muB": {"r²SCAN+rVV10": 3.0, "HSE06+rVV10": 3.0, "rev-vdW-DF2": 3.0, "RPBE": 3.0}, "energies": {"barrier_from_above_eV": {"r²SCAN+rVV10": 2.7, "HSE06+rVV10": 2.86, "rev-vdW-DF2": 2.42, "RPBE": 2.42}, "binding_energy_eV": {"r²SCAN+rVV10": 0.78, "HSE06+rVV10": 1.02, "rev-vdW-DF2": 1.09, "RPBE": 0.21}, "top_over_the_free_atom_eV": {"r²SCAN+rVV10": 1.93, "HSE06+rVV10": 1.83, "rev-vdW-DF2": 1.34, "RPBE": 2.21}, "deepest_minimum_over_the_solid_metal_eV": {"r²SCAN+rVV10": 1.77}, "top_over_the_solid_metal_eV": {"r²SCAN+rVV10": 4.47}}, "agreement": {"barrier_from_above": "The 4 functionals span 0.44 eV (16% of r²SCAN+rVV10's value), and agree on the sign.", "binding_energy": "The 4 functionals span 0.88 eV (113% of r²SCAN+rVV10's value), and agree on the sign.", "top_over_the_free_atom": "The 4 functionals span 0.87 eV (45% of r²SCAN+rVV10's value), and agree on the sign."}, "rates": {"about": "log₁₀ of the passages a second of an atom at the upper landing, by Arrhenius's law with an assumed, and not calculated, attempt frequency of 10¹³ per second. It leaves out getting away on the far side, and the atom's leaving by easier ways.", "at_100_C": {"r²SCAN+rVV10": -23.5, "HSE06+rVV10": -25.6, "rev-vdW-DF2": -19.7, "RPBE": -19.7, "spread_in_decades": 5.9}, "at_400_C": {"r²SCAN+rVV10": -7.2, "HSE06+rVV10": -8.4, "rev-vdW-DF2": -5.1, "RPBE": -5.1, "spread_in_decades": 3.3}}, "landing_from_above": {"height_A": 2.55, "nearest_neighbours_A": {"Se": [2.63], "Pt": [2.71]}, "guest_hirshfeld_moment_muB": 0.45, "guest_bader_charge_e": 0.7, "sheet_bonds_opened": ["Pt–Se from 2.51 to 3.67 Å"], "largest_move_of_a_sheet_atom_A": 1.03, "cell_moment_muB": {"r²SCAN+rVV10": 1.0, "HSE06+rVV10": 1.0, "rev-vdW-DF2": 1.0, "RPBE": 1.0}, "highest_filled_and_lowest_empty_level_from_the_upper_vacuum_eV": {"r²SCAN+rVV10": [-5.07, -4.57], "HSE06+rVV10": [-5.23, -4.46]}}, "top_of_the_path": {"height_A": -0.73, "nearest_neighbours_A": {"Se": [2.61, 2.83], "Pt": [2.66, 2.7]}, "guest_hirshfeld_moment_muB": 0.04, "guest_bader_charge_e": 1.06, "sheet_bonds_opened": ["Pt–Se from 2.51 to 4.20 Å", "Pt–Se from 2.51 to 4.20 Å", "Pt–Se from 2.51 to 4.50 Å", "Pt–Se from 2.51 to 3.09 Å", "Pt–Se from 2.51 to 3.17 Å"], "sheet_bonds_made": ["Pt–Pt from 3.68 to 2.70 Å"], "largest_move_of_a_sheet_atom_A": 1.89, "cell_moment_muB": {"r²SCAN+rVV10": 1.0, "HSE06+rVV10": 1.0, "rev-vdW-DF2": 1.0, "RPBE": 1.0}, "highest_filled_and_lowest_empty_level_from_the_upper_vacuum_eV": {"r²SCAN+rVV10": [-5.43, -5.15], "HSE06+rVV10": [-5.67, -5.06]}, "energy_of_bending_the_sheet_alone_eV": 6.4}, "path": {"about": "From above to below, in r²SCAN+rVV10, without the finer mesh. Energies count from the landing from above, and the images' include the smearing's entropy.", "steps": [{"minimum_eV": 0.0, "height_A": 2.55, "nearest_neighbours_A": {"Se": [2.63], "Pt": [2.71]}}, {"hop": "not climbed, as it looked far lower than the highest"}, {"minimum_eV": 0.17, "height_A": 1.95, "nearest_neighbours_A": {"Se": [2.55], "Pt": [2.77, 2.77]}}, {"hop": "climbed", "top_eV": 2.53, "images_height_A": [1.95, 2.5, 2.34, 1.03, 1.02, -0.18, -0.73, -1.43, -1.95], "images_eV": [0.17, 0.27, 0.57, 0.56, 2.09, 2.41, 2.53, 1.69, 0.17], "images_cell_moment_muB": [1.0, 1.0, 1.0, 1.0, 1.0, 1.0, 1.0, 1.0, 1.0]}, {"minimum_eV": 0.17, "height_A": -1.95, "nearest_neighbours_A": {"Se": [2.55], "Pt": [2.77, 2.77]}}, {"hop": "not climbed, as it looked far lower than the highest"}, {"minimum_eV": 0.0, "height_A": -2.55, "nearest_neighbours_A": {"Se": [2.63], "Pt": [2.71]}}]}, "structures": {"about": "Cartesian positions in Å, from r²SCAN+rVV10, of the guest and of 24 of the sheet's atoms about its way.", "cell": [[14.737, 0.0, 0.0], [-7.368, 12.763, 0.0], [0.0, 0.0, 17.0]], "empty": ["Pt -0.92 1.60 0.00", "Se 0.92 0.53 1.33", "Se -0.92 -0.53 -1.33", "Se -0.92 3.72 1.33", "Se -2.76 2.66 -1.33", "Pt 2.76 -4.79 0.00", "Pt 0.92 -1.60 0.00", "Se 2.76 -2.66 1.33", "Se 0.92 -3.72 -1.33", "Pt 2.76 1.60 0.00", "Se 4.61 0.53 1.33", "Se 2.76 -0.53 -1.32", "Pt 0.92 4.79 0.00", "Se 2.76 3.72 1.33", "Se 0.92 2.66 -1.33", "Pt 4.61 -1.60 0.00", "Se -4.61 -2.66 1.32", "Pt -4.61 1.60 0.00", "Se -2.76 0.53 1.33", "Se -4.61 -0.53 -1.33", "Pt -0.92 -4.79 0.00", "Pt -2.76 -1.60 0.00", "Se -0.92 -2.66 1.33", "Se -2.76 -3.72 -1.33"], "landing_from_above": ["Bi 0.92 -1.04 2.72", "Pt -0.91 1.68 0.14", "Se 0.92 1.44 1.83", "Se -0.80 -0.51 -1.09", "Se -0.96 3.87 1.34", "Se -2.73 2.58 -1.33", "Pt 2.77 -4.86 -0.11", "Pt 0.92 -1.82 0.13", "Se 2.86 -2.85 1.36", "Se 0.92 -3.89 -1.52", "Pt 2.76 1.68 0.14", "Se 4.61 0.54 1.40", "Se 2.64 -0.51 -1.09", "Pt 0.92 4.84 -0.01", "Se 2.81 3.87 1.34", "Se 0.92 2.68 -1.25", "Pt 4.59 -1.59 0.05", "Se -4.61 -2.67 1.32", "Pt -4.60 1.57 0.00", "Se -2.77 0.54 1.40", "Se -4.57 -0.56 -1.31", "Pt -0.92 -4.86 -0.11", "Pt -2.75 -1.59 0.05", "Se -1.01 -2.85 1.36", "Se -2.76 -3.69 -1.36"], "top_of_the_path": ["Bi -0.18 -0.61 -0.99", "Pt -0.88 1.69 0.23", "Se 0.98 0.85 1.71", "Se -2.10 -1.05 -2.71", "Se -0.94 3.87 1.54", "Se -2.68 2.66 -1.25", "Pt 2.86 -4.74 0.10", "Pt 1.71 -2.46 -0.77", "Se 2.84 -2.58 1.38", "Se 0.71 -4.17 -2.04", "Pt 2.79 1.62 0.19", "Se 4.68 0.58 1.48", "Se 3.00 -0.42 -1.28", "Pt 0.94 4.82 0.18", "Se 2.80 3.77 1.50", "Se 0.96 2.70 -1.12", "Pt 4.74 -1.54 0.14", "Se -4.52 -2.60 1.36", "Pt -4.61 1.63 0.00", "Se -2.79 0.43 1.21", "Se -4.84 -0.45 -1.39", "Pt -0.97 -4.77 -0.27", "Pt -2.97 -1.63 -0.35", "Se -0.98 -2.54 0.91", "Se -2.97 -3.85 -1.50"]}, "notes_on_the_results": {"doubts": ["The finer k-mesh moved r²SCAN+rVV10's binding energy from 1.03 to 0.78 eV, so it probably depends on the cell's size too."]}, "run_times": ["relaxation with r²SCAN+rVV10 in our DFT code (3 atoms): 9 s on 8 vCPUs (AMD EPYC).", "starting structures, relaxed by the learned potential PET-MAD-S 1.6 (48 atoms): 30 s on 4 vCPUs (AMD EPYC).", "r²SCAN+rVV10 relaxations in our DFT code, with searches for lower electronic states, 13 runs (48 to 49 atoms): 60 to 710 s each on 16 vCPUs (AMD EPYC).", "a search for resting places and paths, by the learned potential PET-MAD-S 1.6 (49 atoms): 1,311 s on 8 vCPUs (AMD EPYC).", "r²SCAN+rVV10 climbing elastic band in our DFT code, with a search for lower electronic states at its top (49 atoms): 2,398 s on 16 vCPUs (AMD EPYC).", "single points in our DFT code, with searches for lower electronic states, by r²SCAN+rVV10, rev-vdW-DF2, RPBE, 4 runs (1 to 49 atoms): 103 to 598 s each on 16 vCPUs (AMD EPYC).", "HSE06+rVV10 single point in our DFT code, started from r²SCAN+rVV10's, with searches for lower electronic states, 3 runs (1 to 49 atoms): 13 to 35 s each on one H200.", "single points in our DFT code, with searches for lower electronic states, by r²SCAN+rVV10 (48 atoms): 362 s on 16 vCPUs (AMD EPYC).", "HSE06+rVV10 single point in our DFT code, started from r²SCAN+rVV10's, with searches for lower electronic states (48 atoms): 31 s on one H100.", "r²SCAN+rVV10 relaxation of the solid metal in our DFT code (2 atoms): 45 s on 8 vCPUs (Intel Xeon)."]}